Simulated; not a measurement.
{"formula": "La2RuGa6", "space_group": "Fm-3m", "property": "optical response and colour of a metal", "method": {"name": "r²SCAN", "program": "dft", "known_error": "In our tests on 21 metals, its reflectance near 633 nm missed the measured one by 4 percentage points in the median, but by 19 to 28 in copper, TiN and AuAl₂, and in an earlier test by 38 in VN."}, "notes": ["The spectrum is that of independent particles, without local fields or spin–orbit coupling. The free electrons' damping isn't calculated, but taken as 0.1 eV. The transitions between bands are smeared by 0.1 eV, and their lifetimes, which would smooth peaks and dips, are left out.", "A reflectance is a flat surface's at normal incidence, and the colour is that of its mirror reflection in daylight. They and ε are means over polarisations. The film is free-standing and has that mean ε, and the sunlight is AM1.5G. The sphere is far smaller than the wavelength, and a value for a range is a mean over photon energy. The dip is the lowest clear local minimum from 390 to 750 nm, and its place is only rough.", "r²SCAN misplaces the f levels of La, so the transitions from or to them are unreliable.", "The lowest plasmon is taken as the first energy at which ε₁ rises through zero with an ε₂ under 2, or under 5 if that zero is sharp. The strongest peak of energy loss can lie far higher. Over 8 eV ε₁ often grazes zero, so the plasmon can be many eV wide, and another zero could have counted. Its energy hasn't been tested against measurement."], "structure": {"cell": {"a": 8.955}, "sites": [["La", "8c", 0.25, 0.25, 0.25], ["Ru", "4a", 0, 0, 0], ["Ga", "24e", 0.2847, 0, 0]], "relaxed_in": "r²SCAN", "starting_structure": "a calculated one from the Alexandria database"}, "values": {"unscreened_plasma_energy_of_free_electrons_eV": 3.52, "lowest_plasmon_eV": 13.94, "interband_onset_eV": null, "reflectance_percent": {"450 nm": 55, "550 nm": 48, "633 nm": 52, "650 nm": 52}, "permittivity_at_633_nm": {"ε1": 6.2, "ε2": 22}, "dip_in_reflectance": {"wavelength_nm": 530, "reflectance_percent": 47}, "interband_ε2": {"0.5 eV": 48, "0.75 eV": 45, "1 eV": 21, "1.25 eV": 16, "1.5 eV": 17, "2 eV": 22, "3 eV": 16, "5 eV": 10}, "colour_CIELAB": {"L*": 76, "a*": 4, "b*": -4, "C*": 5}, "sunlight_absorbed_by_an_opaque_piece_percent": 47, "daylight_through_a_10_nm_film_percent": 23, "absorption_of_a_small_sphere_in_water_um2_per_um3": {"400 to 700 nm": 12, "700 to 1350 nm": 5.8}, "mean_interband_ε2_from_800_to_2500_nm": 29}, "ground_state": {"method": "r²SCAN", "program": "dft", "energy_above_hull_meV_per_atom": 39, "magnetic_order": "none"}, "notes_on_the_results": {"notes": ["The mean ε₁ first rises through zero at 1.13 eV, but with an ε₂ of 17 that is too damped to count as a plasmon. The lowest zero that is sharp, or has little loss, is the plasmon at 13.94 eV.", "Up to 8 eV, the mean ε₂ of the transitions between bands has local peaks of 52 at 0.6 eV and 23 at 1.9 eV. It is already over 1 at 0.3 eV, the lowest energy that is looked at, so no onset is given. A clear window, in which it stays under 1 just above the plasmon, is looked for only where the plasmon lies under 5 eV.", "Between 0.5 and 5 eV, a small sphere of it in water absorbs with its most prominent peak at 1.16 eV, where its cross-section for each volume is 6.9 μm² per μm³ and ε is 1.6 + 17i. By 5 eV that cross-section has risen further, to 50. The sphere's plasmon needs ε₁ near −3.5 and a small ε₂."]}, "run_times": {"this_property": ["r²SCAN single point with independent-particle optics (9 atoms, 7×7×7 k-mesh, 140 bands, k·p interpolation between the k-points): 48 s on 4 vCPUs (AMD EPYC)."]}}